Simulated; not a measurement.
{"formula": "Cd2SnSiAs4", "space_group": "I-4", "property": "point defect", "of": {"defect": "Si vacancy"}, "method": {"name": "HSE06 supercell at one k-point, with the atoms held where r²SCAN+rVV10 left them after a search in PBEsol, and corrected for its size", "program": "VASP 6.6.1, with our DFT code for the band gap and the permittivities, our DFT code for the step to the valence-band top, and pydefect 0.10.1 for the correction", "known_error": "This sort of defect wasn't checked systematically, but donors' levels deeper than 0.1 eV were 0.3 eV from measured ones on average, and anion vacancies' 0.5 eV. Any check of this hybrid's levels against measurement, here or in the notes, used r²SCAN's step from the supercell's highest filled level to the valence-band top. None was repeated with the hybrid's own step, which is used here. That step is calculated in our DFT code, and is taken to be the same in VASP."}, "notes": ["Charges from +2 to −4 were calculated, in a supercell of 48 atoms whose images lie 11.1 Å apart. There, at one mean-value k-point, away from Γ, VASP relaxed 43 defect structures with PBEsol, and then, with r²SCAN+rVV10, the best at each charge that the defect held. A relaxation stops, often at its first step in the second functional, once it is predicted to gain under 4 meV more in the first or 8 meV in the second, and that gain is counted. One that runs out of steps may have up to 50 meV left. The size correction (after Kumagai and Oba) uses a static permittivity of 15.1 to 15.3 by axis."], "caution": "Some of these results are doubtful; see the notes after them.", "structure": {"cell": {"a": 6, "c": 11.447}, "sites": [["Cd", "2a", 0, 0, 0], ["Cd", "2c", 0, 0.5, 0.25], ["Sn", "2b", 0, 0, 0.5], ["Si", "2d", 0, 0.5, 0.75], ["As", "8g", 0.2279, 0.2697, 0.6333]], "relaxed_in": "r²SCAN+rVV10", "starting_structure": "a calculated one, made by putting other elements into a structure from the Materials Project or the Crystallography Open Database and relaxing it with the learned potential PET-OMat"}, "values": {"host_band_gap_eV": 0.91, "stable_charges": [2, 0], "further_charges_may_be_stable": true, "transition_levels": [{"charges": "+2/0", "above_valence_band_eV": 0.12, "below_conduction_band_eV": 0.79}]}, "ground_state": {"method": "r²SCAN+rVV10", "program": "our DFT code", "energy_above_hull_meV_per_atom": 2, "magnetic_order": "none"}, "notes_on_the_results": {"notes": ["VASP then ran HSE06 on five of the defect's structures and on the perfect cell, with the atoms held. Those are the states that were stable in r²SCAN or might become so, and the hybrid hasn't tested any other charge. The valence-band top is the perfect cell's highest level, moved by HSE06's own step from its k-point to the true top, and the gap of 0.9 eV is HSE06's by our DFT code. These values leave out spin–orbit coupling, which narrows the ground state's gap by 0.07 eV. The step from the perfect cell's highest filled level to the valence-band top is 0.31 eV, by two HSE06 runs in our DFT code on r²SCAN+rVV10's structures: the perfect supercell at its one k-point, and the crystal's own cell on a k-mesh. Having only one k-point shifts that level, usually downwards through the exact exchange, and counting the step from it cancels that error.", "A hybrid can put a charge's structures and spins in another order than r²SCAN+rVV10 does, and tends to favour bonds between anions. So any other one that r²SCAN+rVV10 had relaxed was to be repeated too, if by r²SCAN+rVV10's differences of energy it would come within 0.2 eV of being stable in HSE06, within 0.5 eV at a charge that HSE06 hadn't yet run, or within 0.8 eV where it has more such bonds than r²SCAN+rVV10's choice. That added two runs, at a charge of +2 and −2, but none of them changes the stable states.", "As the Fermi level rises through the gap, the defect's charge goes from +2 to 0. (+2/0) lies 0.12 eV above the valence-band top and 0.79 eV below the conduction-band bottom. It takes more than one electron at once, but there the charge +1 lies 0.07 eV higher, so near that a negative U isn't shown. No negative state was found to be stable in the gap (though the crossing (0/−1) lies only 0.38 eV inside the conduction band).", "Counting from the valence-band top, the study from r²SCAN+rVV10's energies, in the same gap, has (+2/0) at 0.04 eV.", "At a charge of 0, one As atom nearby moves 2.1 Å, into the empty site, and then has 3 As at 2.46 Å. At a charge of +2, one As atom nearby moves 2.0 Å, into the empty site, and then has 3 As at 2.46 Å.", "At a charge of −2 or above, the vacancy's holes can bond the anions around it in many ways. So further starting structures brought those anions together, or moved one towards the empty site. The most promising new structures, if any, were also relaxed in r²SCAN+rVV10, and count where it finds them clearly lower. A still lower one isn't ruled out. That near the valence-band top, and at so high a charge, (+2/0) may not lie in the gap at all, given the error of the correction for the cell's size.", "At a charge of 0 and +2 it has in effect become As on Si's site beside a vacancy of As. No barrier to that change was calculated, so a plain vacancy may persist, with other levels. Only the nearest neighbours are listed, so longer bonds may be left out.", "The remaining notes are on the crystal's structure and ground state.", "At its size, the gap in r²SCAN+rVV10 is typically 20 to 40% too narrow, by our tests, and can be under half the real one."]}, "run_times": {"this_property": ["Our DFT code, r²SCAN single point, 2 runs (8 atoms): 10 s (4×4×4 k-mesh) and 17 s (200 k-points) on 4 vCPUs (AMD EPYC).", "Our DFT code, r²SCAN single point with band energies, 3 runs (8 atoms, 5×5×5 k-mesh): from 9 s (bands at 4 k-points) to 34 s (bands at 97 k-points) on 4 vCPUs (AMD EPYC), summing to 54 s.", "Our DFT code, HSE06 single point with band energies (8 atoms, 75 k-points, bands at 3 k-points): 76 s on 16 vCPUs (AMD EPYC).", "Our DFT code, r²SCAN DFPT Γ-point phonons, permittivity and Born charges with their ground state (8 atoms, 200 k-points, further k-points of its own for the field's response): 2.5 min on 16 vCPUs (AMD EPYC).", "pydefect, finite-size charge corrections, 46 runs: 2 to 5 s each on 4 vCPUs, summing to 1.9 min.", "Our DFT code, HSE06 single point of the perfect supercell for the step to the valence-band top (48 atoms, 1 k-point): 9 s on 16 vCPUs (Intel Xeon).", "Our DFT code, HSE06 single point with band edges for the step to the valence-band top (8 atoms, 125 k-points): 9 s on 16 vCPUs (Intel Xeon).", "Its runs, timed or not, include those on the perfect crystal, and the semilocal search for the defect's structures."]}}